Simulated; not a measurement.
{"formula": "CuInSe2", "space_group": "I-42d", "property": "point defect", "of": {"defect": "Cu on In's site"}, "method": {"name": "HSE06 supercell at one k-point, with the atoms relaxed from where r²SCAN left them after a search in PBEsol, and corrected for its size, with r²SCAN's changes of energy in a larger supercell of 128 atoms", "program": "VASP 6.6.1, with our DFT code for the band gap and the permittivities, our DFT code for the step to the valence-band top and the gap's change on relaxing, and pydefect 0.10.1 for the correction", "known_error": "This sort of defect wasn't checked systematically, but donors' levels deeper than 0.1 eV were 0.3 eV from measured ones on average, and anion vacancies' 0.5 eV; those tests had no larger supercell, no relaxation in the hybrid and no host whose gap r²SCAN closes. Any check of this hybrid's levels against measurement, here or in the notes, used r²SCAN's step from the supercell's highest filled level to the valence-band top. None was repeated with the hybrid's own step, which is used here. That step is calculated in our DFT code, and is taken to be the same in VASP."}, "notes": ["Charges from +2 to −4 were calculated, in a supercell of 48 atoms whose images lie 10.9 Å apart. There, at one mean-value k-point, away from Γ, VASP relaxed 20 defect structures with PBEsol, and then, with r²SCAN, the best at each charge that the defect held. A relaxation stops, often at its first step in the second functional, once it is predicted to gain under 4 meV more in the first or 8 meV in the second, and that gain is counted. One that runs out of steps may have up to 50 meV left. The size correction (after Kumagai and Oba) uses a static permittivity of 14.3 to 14.7 by axis, from our DFT code's perturbation theory with r²SCAN. That functional gives this crystal next to no gap, so the permittivity is a rough one, from a coarse k-mesh that avoids the points of high symmetry.", "Each charge's spin was chosen in PBEsol, at a k-point that splits degenerate levels, so a higher one may be the true one. Only the nearest neighbours are listed, so longer bonds may be left out.", "The remaining notes are on the crystal's structure and ground state.", "r²SCAN puts Cu's and Ag's filled d levels too high, so such a compound's gap is typically 0.6 to 1.1 eV too narrow, and can close."], "caution": "Some of these results are doubtful; see the notes after them.", "structure": {"cell": {"a": 5.803, "c": 11.67}, "sites": [["Cu", "4a", 0, 0, 0], ["In", "4b", 0, 0, 0.5], ["Se", "8d", 0.2205, 0.25, 0.125]], "relaxed_in": "r²SCAN", "starting_structure": "a measured one from the Crystallography Open Database"}, "values": {"host_band_gap_eV": 0.85, "stable_charges": [0, -1, -2], "transition_levels": [{"charges": "0/-1", "above_valence_band_eV": null, "below_conduction_band_eV": null}, {"charges": "-1/-2", "above_valence_band_eV": 0.67, "below_conduction_band_eV": 0.18}]}, "ground_state": {"method": "r²SCAN", "program": "our DFT code", "energy_above_hull_meV_per_atom": 0, "magnetic_order": "none"}, "notes_on_the_results": {"notes": ["VASP then relaxed the perfect cell and five of the defect's structures in HSE06, on the same lattice. The perfect cell's atoms moved by up to 0.03 Å, which gained 0.13 eV, and the defect's structures were given the same moves beforehand. The valence-band top is the perfect cell's highest level, moved by HSE06's own step from its k-point to the true top. The gap of 0.85 eV is HSE06's by our DFT code on r²SCAN's structure, plus the 0.10 eV by which relaxing widened it in the crystal's own cell. The step from the perfect cell's highest filled level to the valence-band top is 0.33 eV, by two HSE06 runs in our DFT code: the relaxed perfect supercell at its one k-point, and the crystal's own cell on a k-mesh, with its atoms given that part of the supercell's moves which keeps the crystal's symmetry. Having only one k-point shifts that level, usually downwards through the exact exchange, and counting the step from it cancels that error.", "A carrier that is widely spread in r²SCAN isn't shown to be localised in the hybrid. In so small a cell its exchange with itself and the size correction then make its level too deep, so that isn't settled. In our tests such acceptors came out 0.15 to 0.35 eV deeper than measured.", "With r²SCAN, VASP also relaxed the states that are stable or nearly so in a larger supercell, of 128 atoms whose images lie 16.4 Å apart, and corrected them likewise. That changed their energies by −0.17 eV at 0, −0.08 eV at −1 and −0.06 eV at −2. HSE06 wasn't run in that cell, and its energies at those charges are given the same changes.", "As the Fermi level rises through the gap, the defect's charge goes from 0 to −1, then −2. (0/−1) isn't settled, and came out 0.22 eV above the valence-band top and 0.63 eV below the conduction-band bottom. (−1/−2) lies 0.67 eV above the valence-band top and 0.18 eV below the conduction-band bottom. No positive state was found to be stable in the gap (though the crossing (+1/0) lies only 0.42 eV inside the valence band).", "At a charge of −2, it has 4 Se at 2.44 Å, where In had 4 Se at 2.60 Å. At a charge of −1, with one unpaired electron and 50% of the atoms' spin on one Cu and two Se, it has 4 Se at 2.44 Å, where In had 4 Se at 2.60 Å. At a charge of 0, with two unpaired electrons and 44% of the atoms' spin on one Cu and four Se, it has 4 Se at 2.43 Å, where In had 4 Se at 2.60 Å.", "The defect's own relaxation in HSE06 gained 0.03 eV at +2, 0.02 eV at +1, 0.02 eV at 0, 0.02 eV at −1 and 0.03 eV at −2.", "The following capture's numbers are only for information, and aren't settled, since its level isn't. At a charge of 0 the defect can capture an electron from the conduction-band bottom, which frees 0.63 eV. The atoms then move, by 1.3 amu^½ Å in mass-weighted distance, and give 0.07 eV to phonons, so the emission peaks at 0.56 eV. Of that relaxation, 0.03 eV is the correction for the cell's size, mostly for the ions' polarisation beyond it. The motion and its forces are only those within the cell. They relax too little within the cell for the phonons' energy to be told from noise, but by a classical estimate the band is 0.14 eV wide at half its height at 300 K. As it came, that energy is 21 meV, for a Huang–Rhys factor of 3.2, which is only for information. The two states' parabolas cross 1.1 eV up, which is the classical barrier to capture without light. Any error in HSE06's gap passes into these energies.", "Where Cu has a partly filled d or f shell, its levels are less sure, since its starting structures and spins are r²SCAN's, and a hybrid too can misplace such a shell. That near the conduction-band bottom, and at so high a charge, (−1/−2) may not lie in the gap at all, given the error of the correction for the cell's size."]}, "run_times": {"this_property": ["Our DFT code, r²SCAN single point (8 atoms, 75 k-points): 8 s on 4 vCPUs (AMD EPYC).", "Our DFT code, HSE06 single point with band energies, 2 runs (8 atoms, 75 k-points): 48 s (bands at 1 k-point) and 62 s (bands at 3 k-points) on 16 vCPUs (AMD EPYC).", "Our DFT code, HSE06 single point (8 atoms, 75 k-points): 34 s on 16 vCPUs (AMD EPYC).", "Our DFT code, r²SCAN single point with band energies (8 atoms, 5×5×5 k-mesh, bands at 4 k-points): 9 s on 4 vCPUs (AMD EPYC).", "Our DFT code, r²SCAN DFPT permittivity and Born charges with their ground state (8 atoms, 75 k-points): 13 min on 4 vCPUs (AMD EPYC).", "Our DFT code, r²SCAN DFPT Γ-point phonons with their ground state (8 atoms, 75 k-points): 11 min on 16 vCPUs (AMD EPYC).", "pydefect, finite-size charge corrections, 29 runs: 1 to 4 s each on 4 vCPUs, summing to 64 s.", "Our DFT code, HSE06 single point of the perfect supercell for the step to the valence-band top (48 atoms, 1 k-point): 32 s on 16 vCPUs (Intel Xeon).", "Our DFT code, HSE06 single point with band edges, on the relaxed atoms, for the step to the valence-band top (8 atoms, 125 k-points): 36 s on 16 vCPUs (Intel Xeon).", "Our DFT code, HSE06 single point with band edges for the step to the valence-band top (8 atoms, 125 k-points): 15 s on 16 vCPUs (Intel Xeon).", "Its runs, timed or not, include those on the perfect crystal, and the semilocal search for the defect's structures."]}}